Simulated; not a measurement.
{"film": "amorphous In–Ga–Zn oxide (In:Ga:Zn = 5:1:3)", "defect": "one H in an oxygen vacancy", "method": "Plane-wave PAW DFT in VASP 6.6.1, with the potentials In_d, Ga_d_GW, Zn, O and H, at 450 eV, in a periodic amorphous cell of about 72 metal atoms, made self-consistent at the one k-point (¼, ¼, ¼). Each run begins with a rough one in PBEsol, which in a charged cell gives a BRMIX warning, as it starts from neutral atoms. Every run is a single point at a structure that r²SCAN relaxed in our DFT code, in a cell that a learned potential had quenched. A defect's structure is a minimum from a search about one site. It needn't be the lowest there, nor its charge the stable one. The cell has one defect for about 100 O, and a uniform background cancels any charge. Its O are matched to the perfect film's by the least movement, which also names any vacant site, and a distance from the defect is from the nearest of that site and its H. r²SCAN and LAK are meta-GGAs, and HSE06 is a screened hybrid. A quadrupole coupling, as NMR sees it, is C_Q = eQV_zz/h, where V_zz is the largest principal value in size of the electric field gradient at the nucleus, with the atoms at rest and no spin. η is that tensor's asymmetry, from 0 to 1, and near 1 the sign of C_Q means little. Q is 2.85783 for ²H, −25.58 for ¹⁷O, 772 for ¹¹⁵In, 107 for ⁷¹Ga and 122 for ⁶⁷Zn, in mb (Pyykkö, Mol. Phys. 116, 1328, 2018), the last good to 8%. The cores are frozen, so their polarisation is left out. The atoms described are any H, any hydroxyl's O, the nearest metal to any H on metal and, where electrons are trapped, the nearby metal or pair of metals whose spheres gain most s electrons in r²SCAN. Beside an H, those must also match the metals that hold the electrons in our DFT code. If that leaves no O or no metal, the most changed one is added, which is that within 4 Å whose 1s level the defect moves most, up or down. In, Ga and Zn count as bonded to O within 2.65, 2.35 and 2.5 Å, and to H within 2.45, 2.2 and 2.25, and H to O within 1.3.", "film's_making": "The film is modelled by 6 cubic, periodic and stoichiometric cells of 168 atoms, with no surface and no hydrogen of their own. A learned potential cooled each from a melt, at 10 K/ps from 1,900 to 700 K, at no pressure. 2 more of this film's cells were dropped for beginning to crystallise. r²SCAN relaxed the cells to zero pressure, though a cube keeps a shear stress of about 1 GPa, and aged them: it put a vacancy (neutral, and +2) or a proton at each O, or a hydride beside each metal atom, relaxed, undid that and relaxed again, and kept any form that was over 0.04 eV lower with no O–O or metal–metal bond. A wider search can still find lower ones. A sputtered or ALD film isn't made so, and its structure may differ.", "known_errors": "Against PySCF's r²SCAN with all electrons in 11 small molecules, the gradients at In, Ga and Zn were on average 10 to 12% too small with the usual potentials, and 2 to 4% with semicore ones, which free the next s and p shells. With either they were about 4% too small at O, and 3% too large at H. In four cells of amorphous InGaZnO₄, semicore potentials raised In's by 10%, Ga's by 9% and Zn's by 4%. No value here is corrected for that. In five defects' cells with the usual potentials, a cutoff of 600 eV or four k-points moved an element's in r²SCAN by under 1% on average. No larger cell was tried, and no second code has repeated a film.", "lab_check": "Against seven measured couplings of Zn, Ga and O in crystalline oxides and hydroxides, r²SCAN's median miss was 20%, which misses our bar of 15%, LAK's 20% and HSE06's 18%. r²SCAN's were 20 to 26% too small at three Ga, 43% at the one Zn, and up to 17% too large at three O. With semicore potentials, which we tried afterwards, its median miss was 18%. We found none at In or H, or in a film.", "series": "Quadrupole couplings: single H atoms in oxygen vacancies in amorphous In–Ga–Zn oxide (In:Ga:Zn = 5:1:3)", "cell": {"name": "cell 4, site 101", "atoms_with_no_defect": "In40 Ga8 Zn24 O96", "side_Å": 13.02, "film's_density_g/cm³": 6.31}, "charge": "+1", "hydrogen_is": "H on metal", "metals_about_the_vacant_site_in_the_perfect_film": "In2GaZn", "atoms_within_4_Å_of_the_defect_or_described_below,_by_their_numbers_in_this_cell,_xyz_in_Å": "the vacant site: 0.36 0.20 -0.11; H 167: 0.00 0.00 0.00; In 13: 0.58 -1.63 0.61; In 29: -1.56 1.16 -0.40; O 85: 1.22 2.32 0.39; O 151: -0.43 0.97 -2.35; Zn 62: 1.38 1.24 1.96; Ga 45: 1.29 0.52 -2.70; O 145: 1.64 -0.68 2.26; O 132: -0.99 -1.88 1.98; O 95: -2.55 0.68 1.39; O 77: 1.48 -1.30 -2.44; O 136: -2.71 -0.40 -1.41; O 123: 0.05 -3.21 -0.57; O 155: 2.75 -2.22 0.18; Zn 56: -1.61 -0.60 -2.99; O 94: 2.73 1.54 -2.25; O 141: -1.49 3.17 0.79; O 116: -0.09 1.56 3.36; In 26: 3.18 2.60 -0.51; O 120: 3.88 1.05 0.78; Zn 59: -1.73 2.12 2.54; In 23: 3.68 -0.92 1.58; In 4: -2.94 -1.31 2.35; In 21: 0.36 4.18 0.08", "about_this_form": ["This form is a minimum in r²SCAN, but not in HSE06. Relaxing it in HSE06 in our DFT code led to another structure, with a move of 0.6 Å. All values here, HSE06's included, are at r²SCAN's structure."], "nuclei": [{"nucleus": "²H of atom 167", "is": "an H on metal", "neighbours_(and_how_many_O_each_metal_has)": "In at 1.84 Å (4 O), In at 1.98 Å (5 O); nearest O at 2.58 and 2.65 Å", "C_Q_MHz": {"r²SCAN": 0.066, "LAK": 0.068, "HSE06": 0.068}, "η": {"r²SCAN": 0.07, "LAK": 0.07, "HSE06": 0.07}}, {"nucleus": "¹⁷O of atom 85", "is": "the most changed O within 4 Å", "neighbours_(and_how_many_O_each_metal_has)": "Zn at 1.91 Å (4 O), In at 2.07 Å (5 O), In at 2.18 Å (6 O)", "from_the_defect_Å": 2.35, "in_the_perfect_film": "Zn at 1.90 Å (5 O), In at 2.02 Å (5 O), In at 2.14 Å (6 O)", "moved_from_there_Å": 0.43, "in_the_perfect_film_in_r²SCAN": {"C_Q_MHz": 4.42, "η": 0.66}, "C_Q_MHz": {"r²SCAN": 3.28, "LAK": 2.98, "HSE06": 3.53}, "η": {"r²SCAN": 0.84, "LAK": 0.89, "HSE06": 0.81}}, {"nucleus": "¹¹⁵In of atom 13", "is": "the nearest metal to an H on metal", "neighbours": "O at 2.04, 2.11, 2.18 and 2.28 Å; H at 1.84 Å; nearest metal Zn at 3.28 Å", "from_the_defect_Å": 1.84, "in_the_perfect_film": "O at 2.03, 2.09, 2.10, 2.16 and 2.27 Å; nearest metal Zn at 3.21 Å", "moved_from_there_Å": 0.12, "in_the_perfect_film_in_r²SCAN": {"C_Q_MHz": -211, "η": 0.75}, "C_Q_MHz": {"r²SCAN": -204, "LAK": -202, "HSE06": -216}, "η": {"r²SCAN": 0.49, "LAK": 0.48, "HSE06": 0.5}}], "other_atoms_within_4_Å": {"columns": "the atom (and its neighbours), its distance from the defect in Å, C_Q in MHz in the perfect film in r²SCAN, the same here in r²SCAN, LAK and HSE06, and η here in r²SCAN", "rows": ["In 29 (5 O and 1 H, was 6 O) 1.98 -125 -147 -146 -157 0.72", "O 151 (InGaZn2) 2.50 2.61 -3.22 -3.05 -3.40 0.83", "Zn 62 (4 O, was 5 O) 2.54 -26.0 -20.2 -20.5 -21.1 0.81", "Ga 45 (4 O) 2.78 -16.2 17.8 17.8 18.4 0.68", "O 145 (In3Zn) 2.83 -1.67 1.92 1.85 1.91 0.87", "O 132 (In3) 2.91 4.86 4.96 4.53 5.29 0.41", "O 95 (In3Zn) 2.98 1.38 -1.40 1.27 -1.55 0.98", "O 77 (InGa2) 2.98 6.49 5.16 4.89 5.31 0.22", "O 136 (In2Zn2) 3.08 -1.93 -1.98 -1.83 -2.04 0.81", "O 123 (In3) 3.26 5.86 5.83 5.41 6.10 0.64", "O 155 (In4) 3.41 -1.04 -0.97 -0.88 -1.04 0.45", "Zn 56 (4 O) 3.45 13.1 17.1 17.3 17.2 0.59", "O 94 (In2Ga) 3.46 5.49 5.22 4.89 5.46 0.54", "O 141 (In2GaZn) 3.59 2.63 2.44 2.28 2.56 0.52", "O 116 (In2Zn2) 3.70 -2.37 -2.34 -2.23 -2.52 0.94", "In 26 (6 O) 3.73 151 184 183 191 0.39", "O 120 (In4) 3.73 2.44 -2.42 -2.22 -2.60 0.94", "Zn 59 (4 O) 3.73 17.5 17.9 18.1 18.2 0.87", "In 23 (6 O) 3.89 115 100 98 106 0.86", "In 4 (6 O) 3.99 -175 -174 -175 -182 0.89", "In 21 (5 O) 3.99 -165 -138 -137 -148 0.49"]}, "run_times": ["r²SCAN ground state, with core levels and field gradients, in VASP, 2 runs (168 atoms): 646 to 798 s each on 16 vCPUs (AMD EPYC).", "LAK ground state, with core levels and field gradients, in VASP (168 atoms): 909 s on 16 vCPUs (AMD EPYC).", "HSE06 ground state, with core levels and field gradients, in VASP (168 atoms): 2,091 s on 16 vCPUs (AMD EPYC)."]}